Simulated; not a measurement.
{"material": "Al₀.₄₃₇₅Ga₀.₅₆₂₅N/GaN on Al₀.₄₃₇₅Ga₀.₅₆₂₅N(0001)", "family": "junctions of wurtzite nitrides and oxides", "design": {"substrate": "Al0.4375Ga0.5625N", "face": "0001", "first": "Al0.4375Ga0.5625N", "second": "GaN"}, "junction": "Al₀.₄₃₇₅Ga₀.₅₆₂₅N/GaN on Al₀.₄₃₇₅Ga₀.₅₆₂₅N(0001)", "substrate": "Al0.4375Ga0.5625N", "face": "0001", "method": "VASP. Each layer is strained to the substrate's lattice and relaxed in r²SCAN+rVV10. Its band edges are HSE06's, plus the shift that spin–orbit coupling gives the valence edge in r²SCAN. A superlattice of the two, relaxed in r²SCAN, lines them up. An alloy's conduction edge is the centre of its lowest unfolded valley.", "check_against_measurements": {"summary": "Against ten measured wurtzite junctions, all with GaN or ZnO as one side, changes in the barrier for holes were worse than predicting none. That comes from ScAlN on GaN, which missed a second-hand value (Jin et al., 2020, as quoted by Lonergan et al., 2026) by 0.79 eV. Our DFT code gives the same barrier within 0.01, and the cause is unchecked. Scandium was left out of these rules after that was seen. The other nine missed by 0.07 on average, where their measured barriers average only 0.11 and none is over 0.25, so they miss the bar too. Of four barriers for electrons, two came out at about half the measured value, and one at over twice it. Larger barriers are unchecked, and the gaps weren't scored.", "properties": {"barrier for electrons": {"bar": "missed, with only four measured junctions against the six needed, which were 0.18 eV off on barriers that average 0.33", "least_change_taken_as_resolved": "0.35 eV"}, "barrier for holes": {"bar": "missed, with an error in a change of 0.25 eV, or 0.09 without one junction with scandium, where predicting no change has 0.17 and the bar is half of that", "least_change_taken_as_resolved": "0.35 eV"}}, "failed": {"barrier for holes, counting one junction with scandium, which was then left out of the family": "an error in a change of 0.25 eV, against a bar of 0.09 and 0.17 for predicting no change"}}, "limits": "The atoms are at rest and the interfaces abrupt. Each layer is taken as coherent and uniform, whether or not it could be grown so. This method's gaps are mostly too small, by up to about 0.3 eV in cubic III–V compounds, 0.5 in cubic II–VI ones and 0.9 in ZnO, so it can close a narrow gap that is really open. On this polar face the layers' polarisation gives them fields. The barriers are the steps at the interfaces, without those. An alloy's small cell can split its top valence bands without any strain, which lifts its valence edge. The small cell also mixes the valleys, so the conduction edge can lie 0.3 eV above the cell's lowest level, and is then uncertain by about 0.1. The line-up is the mean over two cuts of the alloy's cell, of which the first is shown.", "definition": "A barrier is the step in energy that a carrier meets in passing from the first layer into the second, as the mean of the superlattice's two interfaces. For electrons it is the second layer's conduction edge less the first's, and for holes the first layer's valence edge less the second's.", "barriers_eV": {"HSE06": {"electrons": -0.5, "holes": -0.394}, "HSE06 with spin–orbit coupling": {"electrons": -0.5, "holes": -0.397}}, "alignment_as_calculated": "of type I, with both carriers in the second layer", "fields_along_0001_in_the_superlattices_layers_MV_per_cm": [1.7, -2.0], "first_layer": {"material": "Al0.4375Ga0.5625N", "cell": "one special quasirandom structure of 32 atoms", "unstrained_a_by_Vegards_law_A": 3.147, "mean_strain_in_plane_percent": 0.0, "strain_along_growth_axis_percent": 0.16, "mean_tensile_stress_in_plane_GPa": 0.3, "mean_bond_lengths_A": {"Al–N": 1.894, "Ga–N": 1.945}, "band_gap_eV": {"HSE06": 4.178, "HSE06 with spin–orbit coupling": 4.179}, "HSE06_valleys_above_conduction_edge_eV": {"Γ": [0.0], "U": [1.57, 1.57, 1.57], "K": [2.11], "M": [2.41, 2.38, 2.4]}, "r2SCAN_splitting_of_top_two_valence_bands_by_strain_and_the_cells_low_symmetry_eV": 0.019, "structure_before_relaxing": {"cell_A": [[6.294, 0.0, 0.0], [-3.147, 5.451, 0.0], [0.0, 0.0, 10.178]], "symbols": ["Al", "N", "Al", "N", "Ga", "N", "Ga", "N", "Al", "N", "Al", "N", "Ga", "N", "Ga", "N", "Ga", "N", "Ga", "N", "Al", "N", "Ga", "N", "Ga", "N", "Al", "N", "Ga", "N", "Al", "N"], "positions_A": [[0.0, 1.817, 1.272], [0.0, 1.817, 3.181], [1.574, 0.908, 3.817], [1.574, 0.908, 0.636], [0.0, 1.817, 6.361], [0.0, 1.817, 8.27], [1.574, 0.908, 8.906], [1.574, 0.908, 5.725], [-1.574, 4.542, 1.272], [-1.574, 4.542, 3.181], [0.0, 3.634, 3.817], [0.0, 3.634, 0.636], [-1.574, 4.542, 6.361], [-1.574, 4.542, 8.27], [0.0, 3.634, 8.906], [0.0, 3.634, 5.725], [3.147, 1.817, 1.272], [3.147, 1.817, 3.181], [4.72, 0.908, 3.817], [4.72, 0.908, 0.636], [3.147, 1.817, 6.361], [3.147, 1.817, 8.27], [4.72, 0.908, 8.906], [4.72, 0.908, 5.725], [1.574, 4.542, 1.272], [1.574, 4.542, 3.181], [3.147, 3.634, 3.817], [3.147, 3.634, 0.636], [1.574, 4.542, 6.361], [1.574, 4.542, 8.27], [3.147, 3.634, 8.906], [3.147, 3.634, 5.725]]}, "structure_after_relaxing": {"cell_A": [[6.294, 0.0, 0.0], [-3.147, 5.451, 0.0], [0.0, 0.0, 10.194]], "symbols": ["Al", "N", "Al", "N", "Ga", "N", "Ga", "N", "Al", "N", "Al", "N", "Ga", "N", "Ga", "N", "Ga", "N", "Ga", "N", "Al", "N", "Ga", "N", "Ga", "N", "Al", "N", "Ga", "N", "Al", "N"], "positions_A": [[0.005, 1.817, 1.286], [0.035, 1.833, 3.182], [1.572, 0.905, 3.799], [1.541, 0.887, 0.689], [0.008, 1.821, 6.344], [0.004, 1.821, 8.285], [1.577, 0.908, 8.924], [1.609, 0.925, 5.697], [-1.58, 4.541, 1.284], [-1.579, 4.542, 3.193], [-0.006, 3.633, 3.785], [-0.036, 3.615, 0.701], [-1.574, 4.542, 6.345], [-1.606, 4.524, 8.297], [-0.006, 3.635, 8.938], [-0.002, 3.636, 5.675], [3.145, 1.825, 1.279], [3.113, 1.84, 3.224], [4.722, 0.912, 3.817], [4.754, 0.93, 0.672], [3.138, 1.822, 6.35], [3.14, 1.857, 8.255], [4.714, 0.913, 8.911], [4.686, 0.927, 5.766], [1.583, 4.537, 1.277], [1.58, 4.503, 3.229], [3.154, 3.634, 3.813], [3.187, 3.653, 0.61], [1.574, 4.532, 6.355], [1.603, 4.519, 8.313], [3.15, 3.629, 8.91], [3.149, 3.594, 5.703]]}}, "second_layer": {"material": "GaN", "cell": "four atoms", "unstrained_a_by_Vegards_law_A": 3.182, "mean_strain_in_plane_percent": -1.1, "strain_along_growth_axis_percent": 0.53, "mean_tensile_stress_in_plane_GPa": -5.2, "mean_bond_lengths_A": {"Ga–N": 1.936}, "band_gap_eV": {"HSE06": 3.284, "HSE06 with spin–orbit coupling": 3.282}, "HSE06_valleys_above_conduction_edge_eV": {"Γ": [0.0], "U": [2.09, 2.09, 2.09], "K": [2.89], "M": [3.23, 3.23, 3.23]}, "r2SCAN_splitting_of_top_two_valence_bands_eV": 0.005, "structure_before_relaxing": {"cell_A": [[3.147, 0.0, 0.0], [-1.574, 2.725, 0.0], [0.0, 0.0, 5.216]], "symbols": ["Ga", "N", "Ga", "N"], "positions_A": [[0.0, 1.817, 1.304], [0.0, 1.817, 3.26], [1.574, 0.908, 3.912], [1.574, 0.908, 0.652]]}, "structure_after_relaxing": {"cell_A": [[3.147, 0.0, 0.0], [-1.574, 2.725, 0.0], [0.0, 0.0, 5.208]], "symbols": ["Ga", "N", "Ga", "N"], "positions_A": [[0.0, 1.817, 1.305], [-0.0, 1.817, 3.252], [1.573, 0.908, 3.909], [1.574, 0.908, 0.648]]}}, "superlattice_before_relaxing": {"cell_A": [[6.294, 0.0, 0.0], [-3.147, 5.451, 0.0], [0.0, 0.0, 30.916]], "symbols": ["Al", "N", "Al", "N", "Ga", "N", "Ga", "N", "Al", "N", "Al", "N", "Ga", "N", "Ga", "N", "Ga", "N", "Ga", "N", "Al", "N", "Ga", "N", "Ga", "N", "Al", "N", "Ga", "N", "Al", "N", "Al", "N", "Al", "N", "Al", "N", "Al", "N", "Ga", "N", "Ga", "N", "Ga", "N", "Al", "N", "Ga", "N", "Ga", "N", "Ga", "N", "Ga", "N", "Ga", "N", "Ga", "N", "Ga", "N", "Ga", "N", "Ga", "N", "Ga", "N", "Ga", "N", "Ga", "N", "Ga", "N", "Ga", "N", "Ga", "N", "Ga", "N", "Ga", "N", "Ga", "N", "Ga", "N", "Ga", "N", "Ga", "N", "Ga", "N", "Ga", "N", "Ga", "N"], "positions_A": [[0.005, 1.817, 1.286], [0.035, 1.833, 3.182], [1.572, 0.905, 3.799], [1.541, 0.887, 0.689], [0.008, 1.821, 6.344], [0.004, 1.821, 8.285], [1.577, 0.908, 8.924], [1.609, 0.925, 5.697], [-1.58, 4.541, 1.284], [-1.579, 4.542, 3.193], [-0.006, 3.633, 3.785], [-0.036, 3.615, 0.701], [-1.574, 4.542, 6.345], [-1.606, 4.524, 8.297], [-0.006, 3.635, 8.938], [-0.002, 3.636, 5.675], [3.145, 1.825, 1.279], [3.113, 1.84, 3.224], [4.722, 0.912, 3.817], [4.754, 0.93, 0.672], [3.138, 1.822, 6.35], [3.14, 1.857, 8.255], [4.714, 0.913, 8.911], [4.686, 0.927, 5.766], [1.583, 4.537, 1.277], [1.58, 4.503, 3.229], [3.154, 3.634, 3.813], [3.187, 3.653, 0.61], [1.574, 4.532, 6.355], [1.603, 4.519, 8.313], [3.15, 3.629, 8.91], [3.149, 3.594, 5.703], [0.005, 1.817, 11.48], [0.035, 1.833, 13.376], [1.572, 0.905, 13.993], [1.541, 0.887, 10.883], [-1.58, 4.541, 11.478], [-1.579, 4.542, 13.387], [-0.006, 3.633, 13.979], [-0.036, 3.615, 10.895], [3.145, 1.825, 11.473], [3.113, 1.84, 13.418], [4.722, 0.912, 14.011], [4.754, 0.93, 10.866], [1.583, 4.537, 11.471], [1.58, 4.503, 13.423], [3.154, 3.634, 14.007], [3.187, 3.653, 10.804], [0.0, 1.817, 16.596], [0.0, 1.817, 18.543], [1.573, 0.908, 19.2], [1.574, 0.908, 15.939], [0.0, 1.817, 21.804], [0.0, 1.817, 23.752], [1.573, 0.908, 24.408], [1.574, 0.908, 21.148], [0.0, 1.817, 27.013], [0.0, 1.817, 28.96], [1.573, 0.908, 29.617], [1.574, 0.908, 26.356], [-1.573, 4.542, 16.596], [-1.574, 4.542, 18.543], [-0.0, 3.634, 19.2], [-0.0, 3.634, 15.939], [-1.573, 4.542, 21.804], [-1.574, 4.542, 23.752], [-0.0, 3.634, 24.408], [-0.0, 3.634, 21.148], [-1.573, 4.542, 27.013], [-1.574, 4.542, 28.96], [-0.0, 3.634, 29.617], [-0.0, 3.634, 26.356], [3.147, 1.817, 16.596], [3.147, 1.817, 18.543], [4.72, 0.908, 19.2], [4.72, 0.908, 15.939], [3.147, 1.817, 21.804], [3.147, 1.817, 23.752], [4.72, 0.908, 24.408], [4.72, 0.908, 21.148], [3.147, 1.817, 27.013], [3.147, 1.817, 28.96], [4.72, 0.908, 29.617], [4.72, 0.908, 26.356], [1.574, 4.542, 16.596], [1.574, 4.542, 18.543], [3.147, 3.634, 19.2], [3.147, 3.634, 15.939], [1.574, 4.542, 21.804], [1.574, 4.542, 23.752], [3.147, 3.634, 24.408], [3.147, 3.634, 21.148], [1.574, 4.542, 27.013], [1.574, 4.542, 28.96], [3.147, 3.634, 29.617], [3.147, 3.634, 26.356]]}, "superlattice_after_relaxing": {"cell_A": [[6.294, 0.0, 0.0], [-3.147, 5.451, 0.0], [0.0, 0.0, 30.916]], "symbols": ["Al", "N", "Al", "N", "Ga", "N", "Ga", "N", "Al", "N", "Al", "N", "Ga", "N", "Ga", "N", "Ga", "N", "Ga", "N", "Al", "N", "Ga", "N", "Ga", "N", "Al", "N", "Ga", "N", "Al", "N", "Al", "N", "Al", "N", "Al", "N", "Al", "N", "Ga", "N", "Ga", "N", "Ga", "N", "Al", "N", "Ga", "N", "Ga", "N", "Ga", "N", "Ga", "N", "Ga", "N", "Ga", "N", "Ga", "N", "Ga", "N", "Ga", "N", "Ga", "N", "Ga", "N", "Ga", "N", "Ga", "N", "Ga", "N", "Ga", "N", "Ga", "N", "Ga", "N", "Ga", "N", "Ga", "N", "Ga", "N", "Ga", "N", "Ga", "N", "Ga", "N", "Ga", "N"], "positions_A": [[0.005, 1.818, 1.28], [0.036, 1.835, 3.177], [1.572, 0.906, 3.803], [1.537, 0.885, 0.673], [0.009, 1.82, 6.353], [0.005, 1.821, 8.292], [1.578, 0.908, 8.937], [1.609, 0.926, 5.699], [-1.573, 4.544, 1.287], [-1.575, 4.544, 3.193], [-0.005, 3.632, 3.793], [-0.037, 3.614, 0.677], [-1.575, 4.542, 6.351], [-1.607, 4.525, 8.302], [-0.006, 3.636, 8.946], [-0.002, 3.635, 5.679], [3.144, 1.818, 1.279], [3.113, 1.838, 3.223], [4.723, 0.913, 3.822], [4.756, 0.929, 0.661], [3.138, 1.823, 6.355], [3.14, 1.858, 8.259], [4.714, 0.914, 8.922], [4.686, 0.927, 5.768], [1.574, 4.539, 1.283], [1.577, 4.504, 3.232], [3.154, 3.634, 3.812], [3.185, 3.656, 0.652], [1.575, 4.532, 6.363], [1.604, 4.519, 8.319], [3.151, 3.629, 8.919], [3.149, 3.594, 5.702], [0.005, 1.819, 11.491], [0.036, 1.837, 13.382], [1.568, 0.904, 14.004], [1.541, 0.887, 10.894], [-1.578, 4.54, 11.49], [-1.577, 4.541, 13.396], [-0.006, 3.632, 14.001], [-0.037, 3.616, 10.9], [3.146, 1.826, 11.49], [3.113, 1.841, 13.437], [4.727, 0.912, 14.023], [4.754, 0.931, 10.876], [1.582, 4.537, 11.484], [1.578, 4.501, 13.433], [3.155, 3.639, 14.02], [3.187, 3.653, 10.813], [0.008, 1.822, 16.581], [0.004, 1.819, 18.534], [1.574, 0.908, 19.19], [1.571, 0.906, 15.896], [-0.001, 1.816, 21.794], [-0.001, 1.816, 23.749], [1.574, 0.909, 24.403], [1.573, 0.908, 21.143], [0.0, 1.817, 27.01], [0.001, 1.818, 28.963], [1.569, 0.904, 29.626], [1.574, 0.909, 26.357], [-1.571, 4.543, 16.574], [-1.572, 4.543, 18.529], [-0.0, 3.634, 19.19], [-0.003, 3.633, 15.895], [-1.574, 4.542, 21.797], [-1.574, 4.542, 23.751], [0.0, 3.633, 24.403], [-0.001, 3.634, 21.143], [-1.573, 4.542, 27.008], [-1.571, 4.543, 28.959], [-0.005, 3.632, 29.628], [0.001, 3.634, 26.357], [3.139, 1.82, 16.578], [3.144, 1.818, 18.532], [4.72, 0.908, 19.179], [4.723, 0.91, 15.962], [3.148, 1.817, 21.793], [3.147, 1.817, 23.749], [4.72, 0.908, 24.406], [4.72, 0.908, 21.136], [3.146, 1.816, 27.017], [3.144, 1.814, 28.974], [4.723, 0.91, 29.622], [4.719, 0.908, 26.361], [1.572, 4.533, 16.578], [1.573, 4.539, 18.532], [3.148, 3.634, 19.187], [3.151, 3.636, 15.906], [1.574, 4.543, 21.793], [1.574, 4.542, 23.749], [3.146, 3.633, 24.406], [3.147, 3.634, 21.141], [1.572, 4.541, 27.017], [1.57, 4.541, 28.974], [3.151, 3.636, 29.619], [3.145, 3.633, 26.361]]}, "run_times": ["r²SCAN+rVV10 relaxation of a strained layer in VASP, 2 runs (4 to 32 atoms): 118 to 1,164 s each on 16 vCPUs (AMD EPYC, Intel Xeon).", "r²SCAN and HSE06 levels of a strained layer in VASP, 2 runs (4 to 32 atoms): 337 to 1,621 s each on 16 vCPUs (AMD EPYC, Intel Xeon).", "r²SCAN levels of a strained layer, without and with spin–orbit coupling, in VASP, 2 runs (4 to 32 atoms): 89 to 758 s each on 16 vCPUs (Intel Xeon).", "r²SCAN relaxation of the superlattice in VASP, 2 runs (96 atoms): 1,777 to 2,680 s each on 60 vCPUs (AMD EPYC)."]}